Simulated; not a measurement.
{"formula": "BiVO4", "space_group": "Pnna", "property": "effective masses", "method": {"name": "r²SCAN without spin–orbit coupling or phonons, as the bare bands' conductivity masses, averaged over each edge's carriers at 300 K", "program": "The DFT code and BoltzTraP2 26.3.1", "known_error": "In our tests against HSE06 with spin–orbit coupling, r²SCAN's mean masses were 8% off for the electrons of 12 semiconductors and 13% off for the holes of nine, which were mostly too light."}, "notes": ["A carrier's mass is the harmonic mean over directions.", "The distance to the next band is the least at one k-point, among the states within 0.1 eV of the edge.", "Spin–orbit coupling on its heavy atoms can change the masses markedly.", "Coordinates of k are in the reciprocal axes of the conventional cell."], "structure": {"cell": {"a": 5.753, "b": 11.062, "c": 4.89}, "sites": [["Bi", "4c", 0.25, 0, 0.2215], ["V", "4d", 0.6735, 0.25, 0.25], ["O", "8e", 0.085, 0.1022, 0.9019], ["O", "8e", 0.1484, 0.6969, -0.0092]], "relaxed_in": "r²SCAN", "starting_structure": "a guess, made by putting other elements into a known structure and scaling its cell"}, "values": {"electron_mass_mₑ": 2.9, "electron_masses_by_direction_mₑ": {"along b": 1.6, "along a": 4.0, "along c": 7.1}, "electron_density_of_states_mass_mₑ": 6.7, "effective_density_of_conduction_states_at_300_K_per_cm3": 4.3e+20, "conduction_bottom_at": "near k = (0.5, 0.14, 0.26)", "distance_to_the_next_conduction_band_eV": 0.0, "hole_mass_mₑ": 2.1, "hole_masses_by_direction_mₑ": {"along c": 1.4, "along a": 2.7, "along b": 2.7}, "hole_density_of_states_mass_mₑ": 3.7, "effective_density_of_valence_states_at_300_K_per_cm3": 1.8e+20, "valence_top_at": "near k = (0, 0, 0.21)", "distance_to_the_next_valence_band_eV": 0.02}, "ground_state": {"method": "r²SCAN", "program": "dft", "energy_above_hull_meV_per_atom": 61, "magnetic_order": "none"}, "notes_on_the_results": {"notes": ["The remaining notes are on the crystal's structure and ground state.", "The crystal lies 61 meV per atom above another structure of this formula, one from the Materials Project in space group I4_1/a.", "Without spin–orbit coupling, a wide gap in r²SCAN of an oxide of Bi is typically within about 10% of the measured edge of absorption."]}, "run_times": {"this_property": ["r²SCAN single point with band energies, 6 runs (24 atoms, 36 k-points): from 10 s (bands at 40 k-points) to 30 s (bands at 320 k-points) on 16 vCPUs (AMD EPYC), summing to 2.2 min.", "r²SCAN single point with band energies (24 atoms, 36 k-points, bands at 2 k-points): 12 s on 4 vCPUs (AMD EPYC).", "BoltzTraP2, band interpolation and Boltzmann transport (24 atoms, 9 bands, 743 irreducible k-points): 17 s on 4 vCPUs (Intel Xeon).", "Together these used 38 vCPU-minutes."]}}